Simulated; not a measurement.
{"formula": "Li6TlIrO6", "space_group": "R-3m", "property": "band gap and magnetic moments under pressure", "method": {"name": "r²SCAN, from cells of slightly less and more volume with the shape and atoms relaxed, at 0 K", "program": "dft", "known_error": "In our tests of r²SCAN on nine mostly stiff crystals without moments, the gap's dE/d ln V was on average 1.0 eV from the measured one and its dE/dP 7 meV per GPa, though a soft crystal's error per GPa can be many times that, and those tests say nothing of a magnet's slopes."}, "notes": ["The slopes leave out spin–orbit coupling, which can change them.", "The remaining notes are on the crystal's structure and ground state.", "The magnetic orders were compared without spin–orbit coupling, which is strong on Ir, and can change which is lowest.", "r²SCAN can choose the wrong magnetic order, or give one to a crystal that really has none."], "caution": "Some of these results are doubtful; see the notes after them.", "values": {"gap_slope_with_pressure_meV_per_GPa": -6.9, "gap_slope_with_log_volume_eV": 0.71, "least_direct_gap_slope_with_log_volume_eV": 0.83, "log_moment_slope_with_log_volume": 0.21, "hydrostatic_bulk_modulus_GPa": 103}, "structure": {"cell": {"a": 8.204, "c": 7.175}, "sites": [["Li", "18f", 0.3403, 0, 0], ["Tl", "3b", 0, 0, 0.5], ["Ir", "3a", 0, 0, 0], ["O", "18h", 0.1167, 0.8833, 0.1556]], "relaxed_in": "r²SCAN", "starting_structure": "a calculated one, made by putting other elements into a structure from the Materials Project or the Crystallography Open Database and relaxing it with the learned potential PET-OMat"}, "ground_state": {"method": "r²SCAN", "program": "dft", "energy_above_hull_meV_per_atom": 32, "band_gap_eV": 0.28, "band_gap_with_spin_orbit_eV": 0.32, "magnetic_order": "antiferromagnetic"}, "notes_on_the_results": {"notes": ["With 1% less and more volume (steps of 0.01 in ln V), and the shape and atoms relaxed, in the same magnetic order, the pressure changes by +1.06 and −1.01 GPa, which is a bulk modulus of 103 GPa. Each 1% of volume changes a by 0.35% and c by 0.30%.", "The r²SCAN gap changes by −7 meV when squeezed and by +7 meV when stretched, so dE/d ln V is 0.71 eV and dE/dP is −6.9 meV per GPa.", "The least direct gap changes by −8 meV when squeezed and by +8 meV when stretched, so its dE/d ln V is 0.83 eV and its dE/dP is −8.1 meV per GPa.", "The integral of the spin density's size, which is 0.14 μB per atom, changes by −0.22% when squeezed and by +0.21% when stretched, so d ln m/d ln V is 0.21.", "A slope of under 1 eV in the volume is within the method's error, so even its sign is unsure.", "The remaining notes are on the crystal's structure and ground state.", "A distortion to a lower symmetry strains the crystal by up to 1.0% and shifts atoms by up to 0.03 Å, which is averaged out in the structure that is given.", "Without a U, the gap in r²SCAN of a compound with moments on an open d shell can be several times too narrow."]}, "run_times": {"this_property": ["r²SCAN relaxation in a fixed cell, 9 runs (28 atoms, 168 k-points, spin-polarised): from 34 s (1 step) to 91 s (5 steps) on 16 vCPUs, summing to 8.6 min.", "r²SCAN single point with band energies, 3 runs (28 atoms, 168 k-points, bands at 277 k-points, spin-polarised): 39 to 59 s each on 16 vCPUs (Intel Xeon), summing to 2.6 min.", "Together these used 3.0 vCPU-hours."]}}